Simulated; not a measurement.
{"formula": "NiSi2", "space_group": "Fm-3m", "property": "Seebeck coefficient against doping and temperature", "of": {"carriers": "holes"}, "method": {"name": "Boltzmann equation at a constant relaxation time, on r²SCAN's bands with spin–orbit coupling", "program": "The DFT code and BoltzTraP2 26.3.1", "known_error": "In our tests on six undoped semimetals at 300 K, it had the wrong sign in four, and missed the measured coefficients by 9 to 177 μV/K. In later tests with the DFT code on ScAs and WSi₂, whose bands overlap by over 1 eV, it had the right signs, and missed their small coefficients by up to 7 μV/K. Our only test on a doped crystal whose bands overlap by over 0.1 eV in r²SCAN was Cu₃SbSe₄, which is really a semiconductor, and there it missed measured coefficients by up to 340 μV/K."}, "notes": ["Each mass is that of one parabolic band with as many holes and the same conductivity or Seebeck coefficient. Those are of the holes alone, and count the undoped crystal's own among them.", "While one sign of carrier conducts, the coefficient depends on how the relaxation time changes with energy, and not on its length. The second set of values has scattering in proportion to the density of states, which in doped crystals missed measurements by more, nearly always falling short, and sometimes had the wrong sign. Among undoped semimetals it had the measured sign in CoSi, NbP, NbAs, TaAs and ScAs, but on r²SCAN's bands not in Fe₂VAl.", "Doping only moves the Fermi level in the static crystal's bands, which is crude at 10²¹ per cm³. Phonon drag and polarons are left out, and whether the crystal can be so doped or so heated isn't calculated."], "caution": "Some of these results are doubtful; see the notes after them.", "structure": {"cell": {"a": 5.384}, "sites": [["Ni", "4a", 0, 0, 0], ["Si", "8c", 0.25, 0.25, 0.25]], "relaxed_in": "r²SCAN", "starting_structure": "a measured one from the Crystallography Open Database"}, "values": {"seebeck_coefficient_microvolt_per_K": null}, "ground_state": {"method": "r²SCAN", "program": "dft", "energy_above_hull_meV_per_atom": 0, "magnetic_order": "none"}, "notes_on_the_results": {"notes": ["The interpolation puts a band edge 51 meV beyond every calculated level, which is more than our check allows. So the figures are only a guide, and aren't counted as this crystal's values.", "The undoped crystal's own electrons and holes change the coefficient by 10 μV/K or more up to 10²¹ per cm³ at 300 K, up to 10²¹ at 600 K and up to 10²¹ at 900 K, and the second set's often at heavier doping and lower temperature too. Those values, of which some even have their sign reversed, hang on the overlap, and on giving electrons and holes the same relaxation time.", "The bands have an overlap of 2.14 eV, against an overlap of 2.11 eV without spin–orbit coupling. A narrow gap or an overlap can change much with the method, and these results with it.", "Within 0.3 eV of their top, the valence bands have maxima at Γ (one valley, shared by 2 bands).", "BoltzTraP2 interpolated the bands from 750 k-points that symmetry leaves distinct, and misses further points in and around the overlap by about 9 meV.", "If the real crystal has a gap, even HSE06 may leave it too narrow or closed, since the structure was relaxed without one, which can move the bonds that set it.", "The undoped values hang on the overlap, and the coefficient above all on the assumption that electrons and holes have the same relaxation time. At 600 and 900 K the two sets disagree even in its sign, so the bands alone don't settle it.", "No doping that was calculated gives the coefficient the carriers' own sign, so they have no power factor."]}, "run_times": {"this_property": ["r²SCAN+SOC single point with band energies, 4 runs (3 atoms, 11×11×11 k-mesh): from 7 s (bands at 45 k-points) to 13 s (bands at 250 k-points) on 4 vCPUs (AMD EPYC), summing to 45 s.", "BoltzTraP2, band interpolation and Boltzmann transport (3 atoms, 7 bands, 750 irreducible k-points): 48 s on 4 vCPUs (Intel Xeon).", "BoltzTraP2, band interpolation and search for valleys (3 atoms, 7 bands, 750 irreducible k-points): 49 s on 4 vCPUs (Intel Xeon).", "Together these used 9.5 vCPU-minutes."]}}